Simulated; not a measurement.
{"formula": "CuSb3(PO4)6", "space_group": "R3", "property": "band gap and magnetic moments under pressure", "method": {"name": "r²SCAN, from cells of slightly less and more volume with the shape and atoms relaxed, at 0 K", "program": "dft", "known_error": "In our tests of r²SCAN on nine mostly stiff crystals without moments, the gap's dE/d ln V was on average 1.0 eV from the measured one and its dE/dP 7 meV per GPa, though a soft crystal's error per GPa can be many times that, and those tests say nothing of a magnet's slopes."}, "notes": ["The slopes leave out spin–orbit coupling, which can change them.", "The remaining notes are on the crystal's structure and ground state.", "r²SCAN can choose the wrong magnetic order, or give one to a crystal that really has none."], "caution": "Some of these results are doubtful; see the notes after them.", "structure": {"cell": {"a": 8.249, "c": 22.211}, "sites": [["Cu", "3a", 0, 0, 0.0042], ["Sb", "3a", 0, 0, 0.213], ["Sb", "3a", 0, 0, 0.498], ["Sb", "3a", 0, 0, 0.7059], ["P", "9b", 0.0036, 0.2839, 0.1026], ["P", "9b", 0.0052, 0.7126, 0.6065], ["O", "9b", 0.0849, 0.2223, 0.7563], ["O", "9b", 0.0005, 0.8019, 0.5456], ["O", "9b", -0.0335, 0.7989, 0.2668], ["O", "9b", 0.0887, 0.2221, 0.0544], ["O", "9b", 0.1439, 0.4616, 0.8309], ["O", "9b", 0.1963, 0.7526, 0.322], ["O", "9b", 0.1311, 0.4969, 0.1114], ["O", "9b", 0.2011, 0.7589, 0.6198]], "relaxed_in": "r²SCAN", "starting_structure": "a calculated one from the Materials Project"}, "values": {"gap_slope_with_pressure_meV_per_GPa": null, "gap_slope_with_log_volume_eV": null, "least_direct_gap_slope_with_log_volume_eV": -4.2, "log_moment_slope_with_log_volume": 0.02, "hydrostatic_bulk_modulus_GPa": 73.7}, "ground_state": {"method": "r²SCAN", "program": "dft", "energy_above_hull_meV_per_atom": 0, "band_gap_eV": 1.62, "band_gap_with_spin_orbit_eV": 1.61, "magnetic_order": "ferromagnetic", "kind_of_order_is_decided_in_this_method": false}, "notes_on_the_results": {"notes": ["With 2% less and more volume (steps of 0.02 in ln V), and the shape and atoms relaxed, in the same magnetic order, the pressure changes by +1.52 and −1.43 GPa, which is a bulk modulus of 73.7 GPa. Each 1% of volume changes a by 0.36% and c by 0.28%.", "The r²SCAN gap changes by +49 meV when squeezed and by −57 meV when stretched. Those make no single slope. The squeezed side alone gives a dE/d ln V of −2.43 eV and the stretched side −2.84, and neither counts as a result.", "The least direct gap changes by +82 meV when squeezed and by −85 meV when stretched, so its dE/d ln V is −4.20 eV and its dE/dP is 56.9 meV per GPa.", "The integral of the spin density's size, which is 0.06 μB per atom, changes by −0.04% when squeezed and by +0.04% when stretched, so d ln m/d ln V is 0.02. The net moment doesn't change.", "The remaining notes are on the crystal's structure and ground state.", "The crystal's relaxation moved far from the starting structure.", "Learned potentials relaxed some other structures of this formula and put them higher, and DFT didn't calculate them, so one may still be lower.", "The magnetic order is undecided, since the lowest states are too close to rank with confidence. The spins lie 8.2 Å or more apart and hardly couple, so they would be paramagnetic at all but the lowest temperatures.", "Without a U, the gap in r²SCAN of a compound with moments on an open d shell can be several times too narrow."]}, "run_times": {"this_property": ["r²SCAN relaxation in a fixed cell, 5 runs (34 atoms, 98 k-points, spin-polarised): from 46 s (2 steps) to 2.5 min (6 steps) on 16 vCPUs, summing to 7.9 min.", "r²SCAN single point with band energies, 3 runs (34 atoms, 98 k-points, spin-polarised): from 33 s to 50 s (both of those: bands at 33 k-points) on 16 vCPUs (AMD EPYC), summing to 1.9 min.", "Together these used 2.6 vCPU-hours."]}}